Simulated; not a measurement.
{"formula": "Zn3GaB6PO12", "space_group": "R3m", "property": "large polarons", "method": {"name": "r²SCAN, by Fröhlich's model and Feynman's solution of it, from the band masses, the Born charges and the vibrations at Γ", "program": "dft", "known_error": "In our tests on six simple semiconductors and halides, the electrons' coupling lay within 20% of the value that follows from measurements in five (listed by Devreese, arXiv:cond-mat/0004497) and was half of it in CuCl (whose measured phonon we took from memory), and holes, edges of d or f bands and compounds of Pb, Bi or Po weren't tested."}, "notes": ["Masses are in electron masses, at the polar phonons' energy from each band edge, and α is the Fröhlich coupling. The model leaves out short-range forces, which can trap a carrier whatever its α.", "The remaining notes are on the crystal's structure and ground state.", "The gap in r²SCAN is typically 20 to 30% too narrow, by our tests."], "values": {"electron_frohlich_coupling": 1.64, "electron_polaron_binding_meV": 142, "electron_polaron_mass_m_e": 0.85, "hole_frohlich_coupling": 4.64, "hole_polaron_binding_meV": 423, "hole_polaron_mass_m_e": null, "mean_longitudinal_polar_phonon_meV": 85}, "structure": {"cell": {"a": 10.799, "c": 6.58}, "sites": [["Zn", "9b", 0.1115, 0.8885, 0], ["Ga", "3a", 0, 0, 0.4594], ["B", "18c", 0.0835, 0.4147, 0.2781], ["P", "3a", 0, 0, 0.1196], ["O", "9b", 0.0917, 0.9083, 0.5885], ["O", "9b", 0.1906, 0.8094, 0.1999], ["O", "18c", 0.0501, 0.3821, 0.494]], "relaxed_in": "r²SCAN", "starting_structure": "a calculated one from the Materials Project"}, "ground_state": {"method": "r²SCAN", "program": "dft", "energy_above_hull_meV_per_atom": 0, "magnetic_order": "none"}, "notes_on_the_results": {"notes": ["ε∞ is 3.49 and ε₀ is 7.77, and 1/ε∞ − 1/ε₀, as a mean over directions, is 0.158. The longitudinal polar modes that screen most lie between 28 and 144 meV. One mean stands for them only roughly.", "Electrons, at Γ: the conductivity mass is 0.62, and α uses ⟨√m⟩² = 0.60. Summed over the polar modes, α is 1.64, and with a mean phonon of 85 meV the length √(ħ/2mω) is 8.7 Å. The polaron is bound by 142 meV, and its mass is 0.85.", "Holes, at Γ: the conductivity mass is 3.7, and α uses ⟨√m⟩² = 4.9, over 2 bands. Summed over the polar modes, α is 4.64, and with a mean phonon of 85 meV the length √(ħ/2mω) is 3.0 Å. The polaron is bound by 423 meV, and its mass is 20. With the band's anisotropy, the coupling adds to the polaron's mass, to first order, as α = 6.12 would in a round band. The bands' mixing, which is left out, would make the polaron heavier. By direction and band, the masses run from about 0.71 to 84 or more, so one mass stands for them only roughly. The polaron's mass counts as no value, since at so strong a coupling it rises steeply with any error in α, and the carrier may trap itself. Many carriers would lie further from the edge than the band was followed, so the conductivity mass and the polaron's mass are rough.", "Each band within 0.12 eV of an edge is calculated out to 0.4 Å⁻¹ from it, and interpolated smoothly between the calculated directions. The conductivity mass is from the carriers' mean squared speed in those bands, by Boltzmann's weights. Their kT is set to two fifths of the phonons' energy, so that a parabolic band's current would be carried at that energy.", "For the coupling and the range of masses, a band is taken as a parabola in each direction, which understates α and the polaron's mass where it flattens further out. Where it doesn't reach the phonons' energy, the parabola is fitted where it comes nearest to that, and is rough. In the coupling, a split-off band counts by its Boltzmann factor at 300 K, or is left out if it's over 0.04 eV away and flat in some direction. A polaron's mass is the conductivity mass times the factor that Feynman's whole solution gives for the ellipsoid that best fits its band."]}, "run_times": {"this_property": ["r²SCAN DFPT Γ-point phonons, permittivity and Born charges with their ground state (23 atoms, 54 k-points, further k-points of its own for the field's response): 33 s on 16 vCPUs (AMD EPYC).", "r²SCAN single point with band energies (23 atoms, 54 k-points, bands at 56 k-points): 11 s on 16 vCPUs (AMD EPYC).", "r²SCAN single point with band energies (23 atoms, 54 k-points, bands at 169 k-points): 1.7 min on 4 vCPUs (Intel Xeon).", "Together these used 19 vCPU-minutes."]}}